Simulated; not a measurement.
{"material": "amorphous SiO₂/largely crystalline HfO₂ with an oxide layer of 75% Nb and 25% Sn", "family": "dipole layers between amorphous silica and largely crystalline hafnia", "design": {"dopant": "Nb", "codopant": "Sn", "share": 25}, "added_cations_1e14_per_cm2": {"Nb": 5.44, "Sn": 1.81}, "method": "Learned potentials made this structure. NEP89 quenched the two films, and PET-MAD relaxed them, and then, with every mass set to 25 u, melted the middle of the stack at 5000 K, held it at 3200 K for 4.5 ps, cooled it to 1400 K in 9 ps and then to 100 K, and relaxed it. r²SCAN at 500 eV (PAW, Γ point, dipole correction) then relaxed it for up to 12 steps, towards 0.12 eV/Å. Atoms tagged 0 stayed where the potentials put them, and those tagged 2 moved as one body. The undoped stacks' and crystalline oxides' values were calculated beforehand in the DFT code, with the same PAW files. A threshold shift is the vacuum step of a blank, which is the same stack with a layer of HfO₂, less this stack's.", "check_against_measurements": "This method missed its check: for six elements, differences between mean shifts were 0.32 V off, where 0.25 was allowed and predicting no change gives 0.44. That supports a large change's direction, and not its size. The other quantities are unchecked. No measured shift was compared for Nb. No measured shift was compared for Sn.", "limits": "There is no silicon channel, gate metal or fixed charge, and the layer was put at the interface by hand. The potentials have no explicit long-range electrostatics. PET-MAD's energies favour large dipoles more than r²SCAN's do, so it probably exaggerates differences between layers. The slab's free faces can set its gap. The melt's height is fixed by an assumed volume for each oxide, which the added thickness mostly repeats.", "note": "This is one small glass. Its step scatters from glass to glass by 0.6 to 1.2 V, depending on the layer, so only the mean of many is a prediction. A state's shares are as the DFT code divides it among the atoms, and another division would give other shares.", "zero_of_the_shifts": "The blank only adds HfO₂ to HfO₂, which should shift nothing, yet its vacuum step lies 0.26 ± 0.05 V from that of the stack with no layer, for an unknown cause. So the zero of these shifts is unsure by about that much, and those from the blank were mostly more negative than the measured ones. This layer's mean shift is negative from the blank and positive from the stack with no layer, so the calculation doesn't show which way it moves a threshold.", "threshold_shift_of_all_cells_V": {"mean": -0.261, "standard_error": 0.077, "cells": 123, "mean_from_the_stack_with_no_layer": 0.012}, "r2SCAN": {"vacuum_step_hafnia_less_silica_eV": -1.721, "slab_gap_eV": 3.171, "highest_filled_state_shares": {"O": 0.94, "Si": 0.0, "Hf": 0.06, "Sn": 0.0, "Nb": 0.0}, "lowest_empty_state_shares": {"O": 0.32, "Si": 0.01, "Hf": 0.01, "Sn": 0.01, "Nb": 0.65}, "threshold_shift_V": 0.339, "largest_force_left_eV_per_angstrom": 0.105, "dopants": {"Nb": {"effective_coordination_number": 5.2, "oxygen_bond_angstrom": 1.951, "share_of_its_oxygens_on_Si": 0.29, "share_of_its_oxygens_on_Hf": 0.54}, "Sn": {"effective_coordination_number": 3.97, "oxygen_bond_angstrom": 1.94, "share_of_its_oxygens_on_Si": 0.38, "share_of_its_oxygens_on_Hf": 0.38}}, "Si_O_Si_bridges": 42, "oxygens_on_one_Si": 12, "O_O_bonds": 0}, "structure_from_the_learned_potentials": {"cell_angstrom": [10.5, 10.5, 30.0], "elements": "O O O O O O O O Si O Si O O O Si O Si O O Si O Si O O Si Si Si O O O Si O O O Si O Si O O O Si O O O O O O O O Si Si Si Si O Si O O O O Si O O Si O Si O Si O O O Si Si Hf O O Hf Hf O O O O Hf O O O O O Hf O Hf O O O O Hf O O Hf O Hf O Hf O O O O O O Hf O O O O Hf Hf Hf O Hf O O Hf O O O Hf O Hf O O O Hf Hf O O Hf O Hf O O O Hf O Hf O Sn O O O Nb Nb O Sn O Nb O O Nb O O O O O O O Nb O O Nb O O O", "tags": "001010101101101100101000000111100101010101101000101000101111001110101011212122221212212111121121211212122211222212112122112122122122112111121211111111111111111111111111111", "positions_angstrom": [[5.346, 7.885, 5.678], [6.791, 5.822, 6.078], [6.018, 0.577, 10.428], [0.037, 2.566, 6.894], [7.64, 6.666, 12.015], [3.437, 4.273, 8.313], [5.658, 0.627, 16.992], [1.665, 0.792, 5.925], [3.641, 8.763, 11.595], [8.38, 1.795, 10.416], [1.586, 2.216, 6.688], [7.247, 5.068, 10.018], [10.261, 8.084, 11.129], [2.336, 8.826, 7.424], [7.535, 0.547, 9.764], [1.777, 3.508, 10.147], [7.77, 0.373, 6.526], [4.191, 5.452, 6.054], [2.249, 1.91, 14.41], [1.474, 7.513, 7.9], [4.53, 1.714, 12.489], [8.383, 5.905, 6.348], [7.542, 0.557, 8.122], [5.347, 9.317, 7.874], [9.937, 8.491, 6.138], [5.214, 8.133, 8.989], [2.143, 9.734, 6.063], [10.305, 3.083, 11.776], [5.14, 5.927, 11.28], [4.085, 8.257, 10.103], [9.432, 9.433, 11.444], [5.153, 6.782, 8.073], [8.458, 3.424, 8.213], [8.558, 1.406, 13.025], [2.932, 2.97, 9.128], [3.52, 10.348, 11.234], [5.375, 6.476, 6.476], [0.026, 3.275, 15.18], [8.534, 5.994, 7.973], [2.242, 7.99, 11.878], [9.028, 3.075, 6.715], [3.454, 3.854, 13.342], [9.93, 4.802, 9.836], [8.937, 9.77, 6.227], [1.011, 5.652, 11.574], [9.098, 7.178, 5.601], [3.725, 9.862, 5.622], [1.899, 6.135, 7.121], [8.299, 9.708, 10.3], [8.52, 4.809, 9.083], [6.638, 6.373, 10.773], [2.922, 4.879, 6.882], [5.168, 9.394, 6.245], [10.449, 7.977, 7.592], [5.113, 0.502, 15.523], [0.84, 8.941, 5.359], [6.534, 7.725, 9.884], [10.316, 0.332, 11.465], [9.009, 5.748, 14.106], [9.426, 1.707, 11.685], [6.382, 10.398, 5.812], [2.355, 1.893, 8.074], [1.116, 7.2, 11.017], [4.072, 2.213, 9.966], [3.691, 2.31, 13.76], [8.192, 1.866, 6.018], [4.564, 1.069, 11.002], [2.261, 3.598, 6.09], [1.582, 7.172, 9.465], [8.988, 4.465, 5.863], [0.528, 4.241, 10.869], [7.545, 6.14, 13.55], [3.956, 2.477, 24.216], [7.342, 1.94, 18.651], [2.667, 4.23, 24.586], [2.629, 9.365, 17.133], [1.29, 4.229, 23.116], [0.168, 9.479, 22.82], [7.948, 5.972, 22.626], [7.942, 9.474, 22.625], [10.284, 1.546, 17.412], [3.952, 9.477, 24.217], [1.018, 5.888, 15.617], [5.421, 5.978, 22.818], [5.106, 7.727, 24.637], [7.242, 4.23, 20.845], [2.694, 9.477, 22.634], [2.515, 6.031, 16.995], [4.234, 6.309, 14.486], [0.454, 0.977, 19.293], [1.539, 4.362, 20.985], [7.912, 7.726, 24.578], [9.74, 2.92, 19.803], [6.143, 10.21, 14.451], [1.289, 7.73, 23.118], [9.195, 8.785, 18.5], [2.661, 0.727, 24.588], [2.886, 9.506, 20.541], [1.382, 9.66, 19.041], [3.958, 5.977, 24.214], [4.101, 6.243, 18.509], [6.541, 4.228, 23.111], [6.761, 0.731, 20.926], [10.353, 7.73, 24.641], [5.108, 4.228, 24.639], [2.664, 7.73, 24.59], [7.18, 6.719, 18.683], [4.096, 7.787, 20.606], [9.201, 9.477, 24.209], [2.698, 5.981, 22.633], [0.17, 2.479, 22.82], [5.417, 9.479, 22.821], [3.481, 7.655, 16.238], [9.203, 2.478, 24.21], [5.534, 0.754, 18.974], [0.298, 7.608, 19.28], [5.104, 0.728, 24.641], [3.296, 2.532, 20.499], [7.911, 0.73, 24.574], [10.351, 0.728, 24.638], [3.134, 5.948, 20.509], [2.741, 3.882, 16.476], [7.914, 4.23, 24.587], [6.678, 7.702, 20.958], [6.534, 0.729, 23.109], [7.945, 2.486, 22.626], [8.08, 9.386, 20.441], [0.173, 5.98, 22.825], [10.355, 4.226, 24.64], [6.715, 9.419, 18.944], [1.288, 0.729, 23.116], [9.202, 5.976, 24.212], [1.586, 0.744, 21.018], [1.76, 2.582, 19.123], [6.537, 7.729, 23.108], [1.526, 7.736, 20.897], [5.41, 7.726, 18.96], [4.016, 9.42, 18.574], [4.129, 0.564, 20.613], [2.696, 2.475, 22.634], [7.963, 6.135, 20.467], [5.418, 2.479, 22.82], [7.967, 2.355, 20.538], [9.28, 7.788, 20.771], [4.817, 5.145, 13.025], [9.045, 6.709, 16.646], [8.012, 1.381, 15.502], [4.129, 4.327, 20.834], [0.508, 4.243, 19.316], [8.017, 10.492, 14.278], [8.749, 9.299, 12.926], [8.508, 2.352, 17.089], [9.735, 5.711, 19.497], [9.873, 5.035, 15.645], [6.723, 7.307, 14.359], [3.955, 9.836, 15.457], [4.962, 7.998, 14.86], [4.742, 1.961, 14.958], [8.404, 4.23, 16.677], [6.647, 4.776, 13.596], [2.132, 0.809, 16.882], [0.45, 4.152, 17.475], [4.584, 2.434, 19.018], [1.704, 5.885, 18.963], [1.554, 2.523, 16.155], [8.48, 9.286, 15.726], [6.02, 8.035, 16.734], [8.001, 8.081, 17.129], [4.522, 8.507, 12.955], [9.296, 0.514, 20.332], [1.359, 7.788, 17.46]]}, "structure_after_r2SCAN": {"cell_angstrom": [10.5, 10.5, 30.0], "elements": "O O O O O O O O Si O Si O O O Si O Si O O Si O Si O O Si Si Si O O O Si O O O Si O Si O O O Si O O O O O O O O Si Si Si Si O Si O O O O Si O O Si O Si O Si O O O Si Si Hf O O Hf Hf O O O O Hf O O O O O Hf O Hf O O O O Hf O O Hf O Hf O Hf O O O O O O Hf O O O O Hf Hf Hf O Hf O O Hf O O O Hf O Hf O O O Hf Hf O O Hf O Hf O O O Hf O Hf O Sn O O O Nb Nb O Sn O Nb O O Nb O O O O O O O Nb O O Nb O O O", "tags": "001010101101101100101000000111100101010101101000101000101111001110101011212122221212212111121121211212122211222212112122112122122122112111121211111111111111111111111111111", "positions_angstrom": [[5.346, 7.885, 5.678], [6.791, 5.822, 6.078], [6.099, 0.655, 10.44], [0.037, 2.566, 6.894], [8.031, 6.921, 11.816], [3.437, 4.273, 8.313], [6.226, 1.197, 16.835], [1.665, 0.792, 5.925], [3.763, 8.838, 11.638], [8.451, 1.896, 10.306], [1.586, 2.216, 6.688], [7.296, 5.132, 10.071], [10.465, 8.279, 11.058], [2.336, 8.826, 7.424], [7.592, 0.611, 9.748], [1.81, 3.563, 10.134], [7.77, 0.373, 6.526], [4.191, 5.452, 6.054], [2.728, 2.32, 14.53], [1.474, 7.513, 7.9], [4.637, 1.821, 12.457], [8.383, 5.905, 6.348], [7.542, 0.557, 8.122], [5.347, 9.317, 7.874], [9.937, 8.491, 6.138], [5.214, 8.133, 8.989], [2.143, 9.734, 6.063], [10.364, 3.25, 11.72], [5.447, 6.238, 11.573], [4.159, 8.275, 10.159], [9.62, 9.606, 11.361], [5.153, 6.782, 8.073], [8.458, 3.424, 8.213], [8.71, 1.635, 12.866], [2.932, 2.97, 9.128], [3.621, 10.407, 11.251], [5.375, 6.476, 6.476], [0.654, 3.892, 14.949], [8.534, 5.994, 7.973], [2.386, 8.034, 11.932], [9.028, 3.075, 6.715], [3.928, 4.196, 13.214], [9.977, 4.866, 9.754], [8.937, 9.77, 6.227], [1.054, 5.765, 11.534], [9.098, 7.178, 5.601], [3.725, 9.862, 5.622], [1.899, 6.135, 7.121], [8.402, 9.809, 10.304], [8.52, 4.809, 9.083], [6.836, 6.54, 10.777], [2.922, 4.879, 6.882], [5.168, 9.394, 6.245], [10.449, 7.977, 7.592], [5.617, 1.036, 15.4], [0.84, 8.941, 5.359], [6.61, 7.805, 9.795], [10.47, 0.525, 11.294], [9.545, 6.404, 13.916], [9.552, 1.873, 11.512], [6.382, 10.398, 5.812], [2.355, 1.893, 8.074], [1.256, 7.307, 11.013], [4.094, 2.229, 9.941], [4.08, 2.671, 13.708], [8.192, 1.866, 6.018], [4.64, 1.141, 10.995], [2.261, 3.598, 6.09], [1.692, 7.22, 9.459], [8.988, 4.465, 5.863], [0.591, 4.378, 10.801], [8.026, 6.572, 13.399], [4.636, 3.109, 23.979], [7.893, 2.648, 18.444], [3.348, 4.862, 24.349], [3.118, 9.971, 17.01], [1.971, 4.861, 22.879], [0.849, 10.111, 22.583], [8.629, 6.604, 22.388], [8.623, 10.106, 22.388], [10.702, 2.286, 17.208], [4.633, 10.109, 23.98], [1.654, 6.481, 15.34], [6.102, 6.61, 22.581], [5.787, 8.359, 24.4], [7.898, 4.853, 20.634], [3.375, 10.109, 22.396], [3.171, 6.593, 16.691], [4.799, 6.587, 14.89], [1.124, 1.571, 18.947], [2.195, 4.947, 20.745], [8.593, 8.358, 24.341], [10.444, 3.538, 19.714], [6.536, 10.537, 14.386], [1.97, 8.362, 22.881], [9.803, 9.34, 18.3], [3.342, 1.359, 24.351], [3.537, 10.117, 20.329], [1.956, 10.169, 18.927], [4.639, 6.609, 23.977], [4.732, 6.882, 18.305], [7.222, 4.861, 22.874], [7.433, 1.355, 20.699], [11.034, 8.362, 24.404], [5.789, 4.86, 24.402], [3.345, 8.362, 24.352], [7.779, 7.292, 18.476], [4.752, 8.414, 20.424], [9.882, 10.109, 23.972], [3.379, 6.613, 22.396], [0.851, 3.112, 22.583], [6.098, 10.112, 22.584], [4.025, 8.33, 16.118], [9.884, 3.11, 23.973], [6.14, 1.376, 18.812], [0.945, 8.179, 19.082], [5.785, 1.361, 24.404], [3.871, 3.151, 20.237], [8.592, 1.362, 24.337], [11.032, 1.36, 24.401], [3.78, 6.559, 20.259], [3.275, 4.461, 16.329], [8.595, 4.863, 24.35], [7.337, 8.323, 20.729], [7.215, 1.361, 22.872], [8.625, 3.118, 22.389], [8.731, 10.015, 20.203], [0.854, 6.612, 22.588], [11.036, 4.859, 24.403], [7.328, 10.034, 18.734], [1.968, 1.361, 22.879], [9.883, 6.608, 23.975], [2.241, 1.454, 20.712], [2.364, 3.26, 18.749], [7.218, 8.361, 22.871], [2.204, 8.289, 20.682], [6.012, 8.362, 18.771], [4.589, 10.04, 18.402], [4.776, 1.194, 20.442], [3.377, 3.107, 22.397], [8.612, 6.75, 20.266], [6.099, 3.112, 22.583], [8.643, 2.979, 20.299], [9.933, 8.413, 20.566], [5.327, 5.48, 13.362], [9.745, 7.212, 16.548], [8.445, 1.764, 15.364], [4.755, 4.923, 20.568], [1.141, 4.857, 19.082], [8.421, 10.802, 14.19], [9.05, 9.526, 12.887], [8.91, 2.978, 16.772], [10.363, 6.307, 19.326], [10.489, 5.651, 15.39], [7.111, 7.734, 14.124], [4.368, 10.496, 15.369], [5.463, 8.51, 14.822], [5.323, 2.484, 14.76], [8.896, 4.811, 16.252], [7.233, 5.162, 13.647], [2.422, 1.36, 17.009], [0.914, 4.82, 17.23], [5.107, 3.006, 18.73], [2.352, 6.442, 18.708], [2.001, 3.158, 16.153], [9.099, 9.704, 15.595], [6.596, 8.605, 16.552], [8.63, 8.538, 17.014], [4.68, 8.702, 13.007], [9.928, 1.116, 19.964], [1.911, 8.351, 17.242]]}, "run_times": ["melt and quench of 2 cells with the learned potential PET-MAD, 64 runs (171 atoms): 3,361 to 6,929 s each on 4 vCPUs (AMD EPYC, Intel Xeon).", "r²SCAN relaxation, 128 runs (171 atoms): 155 to 892 s each on 16 vCPUs (AMD EPYC, Intel Xeon).", "HSE06 single point, 4 runs (171 atoms): 633 to 824 s each on 16 vCPUs (AMD EPYC, Intel Xeon)."]}